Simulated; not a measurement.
{"formula": "Rb3CrV2O8", "space_group": "P-3m1", "property": "refractive index and optical absorption", "method": {"name": "r²SCAN+U by independent particles, moved to HSE06's gap, without excitons, local fields, phonons or spin–orbit coupling", "program": "dft", "known_error": "We have no test on magnets, and in our tests on 54 other crystals with direct gaps over 1.2 eV, it missed the refractive index measured below the gap by 3% on average."}, "notes": ["In a magnet one shift for all transitions is crude, and those within an ion's own shell, which colour many such crystals, are missing.", "The onsets share the error of HSE06's gap. In our tests on 44 magnetic insulators of 3d metals, HSE06 missed the measured gap, mostly an edge of absorption, by 0.7 eV on average, and was usually too wide.", "The remaining notes are on the crystal's structure and ground state.", "In our tests on oxides, the gap in r²SCAN with a U missed measured ones by 0.5 eV on average, and was about as often too wide as too narrow.", "r²SCAN+U can choose the wrong magnetic order, or give one to a crystal that really has none."], "caution": "Some of these results are doubtful; see the notes after them.", "structure": {"cell": {"a": 5.694, "c": 7.784}, "sites": [["Rb", "1a", 0, 0, 0], ["Rb", "2d", "1/3", "2/3", 0.2811], ["Cr", "1b", 0, 0, 0.5], ["V", "2d", "1/3", "2/3", 0.716], ["O", "2d", "1/3", "2/3", 0.929], ["O", "6i", 0.1664, 0.8336, 0.6465]], "relaxed_in": "r²SCAN+U (U = 1 eV on Cr and 1 eV on V)", "starting_structure": "a calculated one from the Alexandria database"}, "values": {"refractive_index_at_long_wavelengths": 1.92, "electronic_permittivity": 3.7, "refractive_index_at_589_nm": 1.98, "refractive_index_at_589_nm_by_polarisation": {"across c": 1.98, "along c": 1.97}, "birefringence_at_long_wavelengths": 0.006, "birefringence_at_589_nm": 0.015, "abbe_number": 24, "onset_of_direct_absorption_at_1_per_μm_eV": 4.3, "onset_above_band_gap_eV": 0.25, "onset_of_direct_absorption_at_10_per_μm_eV": 4.69, "direct_absorption_at_589_nm_per_μm": 0, "efficiency_of_an_ideal_solar_cell_0.5_μm_thick_by_direct_absorption_percent": 0.0}, "ground_state": {"method": "r²SCAN+U", "program": "dft", "energy_above_hull_meV_per_atom": 14, "magnetic_order": "antiferromagnetic"}, "notes_on_the_results": {"notes": ["Every transition is moved up by 1.33 eV, which makes the least direct gap 4.28 eV, as in HSE06. The band gap in HSE06 is 4.05 eV, and without phonons nothing is absorbed between the two.", "The transition across r²SCAN+U's least direct gap is forbidden or nearly so: its Kane energy 2|p|²/m is under 0.01 eV. The first transition at that point whose mean Kane energy is 1 eV or more lies 2.02 eV higher.", "Some polarisation reaches 1 per μm at 4.29 eV, and at 4.41 eV all of them do, a spread of 0.13 eV. By axis, it is first reached at 4.29 eV across c and 4.41 eV along c.", "Up to 11 eV, the mean ε₂, smoothed by 0.1 eV, has 5 peaks, of which the lowest in energy and the most prominent are 4.4 at 5.7 eV, 4.4 at 6.6 eV, 3.8 at 8.4 eV and 4.0 at 9.4 eV.", "The order of its spins splits polarisations that the given structure makes alike, so the spread of the onsets is unsure, and the birefringence may owe something to that order."]}, "run_times": {"this_property": ["HSE06 single point with band energies (28 atoms, 30 k-points, bands at 6 k-points, spin-polarised): 4.7 min on 16 vCPUs (Intel Xeon).", "r²SCAN+U single point with independent-particle optics (28 atoms, 144 k-points, 236 bands, k·p interpolation between the k-points, spin-polarised): 3.1 min on 16 vCPUs (Intel Xeon).", "r²SCAN+U single point with independent-particle optics (28 atoms, 144 k-points, 1 k-point for the optics, 76 empty bands, spin-polarised): 93 s on 16 vCPUs (Intel Xeon).", "Together these used 2.5 vCPU-hours."]}}